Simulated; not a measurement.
{"property": "capture of carriers at a defect's level", "host": "monoclinic HfO₂", "formula": "HfO2", "space_group": "P2_1/c", "defect": "Lu on a site of Hf next to Mg on a site of Hf", "symbol": "Lu_Hf–Mg_Hf", "level": "(-1/-2)", "method": "Every value is calculated by DFT, and not measured, in our plane-wave PAW DFT code. Each is under its method's name: the screened hybrid HSE06; DD-r²SCAN, which is r²SCAN with a share of 1/ε∞ = 0.22 of unscreened exact exchange; the middle-range hybrid HISS; or plain r²SCAN, whose gap is too narrow. The cell has 144 sites, on r²SCAN's lattice, with one mean-value k-point and smooth cutoffs centred on 510 eV (HSE06 and HISS) and 540 eV (DD-r²SCAN and r²SCAN). Each charge's start came from a search of many sites, shapes and spins in r²SCAN and HSE06, on an earlier build. HSE06 relaxed those starts. To find two states that a downhill path joins, one charge's structure is then given the other charge and relaxed. Each method relaxed both states at those spins, and followed each along the line through the minima, with closed shells kept unpolarised. Lower electronic states were searched for at both minima's structures, and not at the other points. The points take a looser SCF tolerance than the default, which moved a test's energy by under 0.2 meV. Where the carrier leaves its orbital on the defect, the difference of the two curves is extended as a straight line. Levels have Kumagai and Oba's correction (Phys. Rev. B 89, 195205), and count from that method's own band edges. The ions beyond the cell are added, as a second vibration that a point charge displaces, to the relaxation energies, Huang–Rhys factors, light, barriers and cross-sections. Cross-sections follow Alkauskas, Yan and Van de Walle (Phys. Rev. B 90, 075202), on each method's anharmonic curves. All take HSE06's electron–phonon coupling with the bands within 26 meV of the edge, uncorrected for the cell's charge, and a point charge's Sommerfeld factor at HSE06's harmonic mean mass. That analysis is by our own code. There is no spin–orbit coupling, dispersion term, vibrational entropy or narrowing of the gap by vibrations.", "lab_check": {"result": "This kind missed most of the marks that were set before it was compared with measurements. Only its levels passed. The figures are HSE06's, mostly for Si, Ge and GaN, and no gate oxide or silicon nitride was checked.", "levels": "Passed in HSE06 and DD-r²SCAN, and missed in the other two. 55 of 57 were found, and missed by 0.13 eV on average (10% of the gap), and by up to 0.67. DD-r²SCAN's missed by 0.13, HISS's by 0.18 and r²SCAN's by 0.28. Differences within a host missed by 0.14 eV, which is 90% of their mean size, though those over 0.2 eV had the right sign in 93% of pairs. The only three in oxides (Ga₂O₃ and ZnO) were all about 0.4 eV too shallow (34 to 71% of their depth). HSE06's gaps of GaN and AlN are 8% too narrow, and the other hybrids' 5 to 16% too wide. Oxides' gaps may be further off.", "relaxation_energies": "Missed. 20 were too large by 0.17 eV on average (53% of the measured mean), as an offset and not a factor, and the other hybrids' were larger still. In GaN about 0.07 eV of that comes from how the measured ones are defined. Changes within a host were good to 28%, and those over 0.1 eV had the right sign in 96% of pairs. Ten phonon energies were 37% too low, largely as they leave out the ions beyond the cell.", "light": "Missed. All 16 energies were too low, by 0.45 eV on average (17%; DD-r²SCAN's missed by 12% and HISS's by 11%) and by up to 1.3 in ZnO, though changes over 0.2 eV within a host all had the right sign. Ten widths in GaN were within 11% on average, but their order was unreliable.", "cross_sections": "Missed badly. 30 of 44 got a value. The 16 that release under three times their relaxation energy were off by a median factor of 10, and by up to 10⁵. The other 14 were off by a median factor of about 6,000, and by up to 10¹⁰ or more, nearly all too low, as were all 7 at attractive centres.", "barriers": "Missed. The cross-sections' own had a value for only 11, which missed by 0.02 eV on average, or as much as their size. Of the 16 classical barriers on the curves, 8 were under 0.1 eV, and the rest were 0.12 to 2.3 eV. So a high barrier or a small cross-section here doesn't show that the real capture is slow."}, "known_error": "A random sample, of 69 levels of 25 defects, was repeated in HSE06 in a cell about twice as large, at one k-point. In gaps over 2 eV the levels moved by 0.3% of the gap on average, the relaxation energies by 1.5% of their mean and the barriers by 5% of theirs. In narrower gaps those were 1.3%, 7% and 27%, the last mostly in a few cases. Cross-sections typically moved under twofold, but at worst by over 10⁵ (in Ge). By the later, fuller set of those repeats, about one in nine distances between the minima, and one in seven Huang–Rhys factors, moved by 10% or more. Searching 26 crossings in all coordinates changed their barriers by about 20% of their mean, and lowered 5 by over 0.1 eV. In a small cell, VASP's HSE06 repeated 172 sums of the two relaxation energies to 0.3% of their mean in the wider gaps, and to 0.5% in the narrower. In one more it ended in another electronic state, and was 55% higher. A barrier that rests on an extended curve is rough. Searching 61 defects again, with three times the random moves, found a lower state at 7 of their 183 stable charges (4%).", "definitions": "Q is the mass-weighted distance along the straight line from the higher charge's minimum (x = 0) to the lower's (x = 1). A charge's relaxation energy is its energy at the other's structure above its own minimum. Its phonon energy is from the cell's curvature along Q about that minimum, and its Huang–Rhys factor counts the phonons in its relaxation. A barrier on the curves is the least classical energy at which the two states meet, with the carrier at its band's edge. Tunnelling or a crossing off the line can make a real activation energy far lower, and a repulsive centre's field adds to it. Marcus's is (released − λ)²/4λ, for the mean relaxation energy λ, where the two are within twofold. A capture is inverted if it releases more than the final charge's relaxation energy. Light's energies are vertical ones, between the level and that band's edge. They're given where they lie in the gap and both charges keep the carrier on the defect, and don't show that it glows. A width is at half height, for a Gaussian. It takes one vibration along the line for all those in the cell, and so is narrower than they would give wherever soft and stiff ones both take part. A cross-section is for direct capture by many phonons alone, into one final structure, and is the coefficient over √(3kT/m), with the density-of-states mass. It leaves out capture through excited or hydrogen-like states, other vibrations, Auger capture and light, so a real one can be far larger. The carrier is taken to be in its band, though many oxides trap holes by themselves. A host's atom between the sites, with an empty site beside it, has sometimes just swung aside by about 1 Å, with its bonds whole. A small v is a vacancy.", "notes_with_values_in_HSE06_unless_they_name_another_method": ["In this host HSE06 traps a hole with no defect, about 0.11 eV from its band's edge. So a defect binds one only by as much as its level is deeper than that.", "Some of these results are doubtful; see the notes after them."], "band_gap_eV": {"HSE06": 5.72, "DD-r²SCAN": 6.58, "HISS": 6.58, "r²SCAN": 4.59}, "level_above_valence_band_eV": {"HSE06": 0.83, "DD-r²SCAN": 1.33, "HISS": 1.41}, "distance_between_the_minima_u½Å": {"HSE06": 2.85, "DD-r²SCAN": 2.92, "HISS": 2.98}, "longest_move_of_an_atom_Å": {"HSE06": 0.18, "DD-r²SCAN": 0.19, "HISS": 0.2}, "part_of_each_relaxation_energy_from_ions_beyond_the_cell_eV": 0.28, "states": [{"charge": -1, "net_spin_μB": 0, "structure_in_HSE06": "One Mg lies on a 7-fold site of Hf, with 7 O at 2.07 to 2.44 Å. One Lu lies on a 7-fold site of Hf, with 7 O at 2.13 to 2.30 Å. Those two atoms are 4.13 Å apart.", "relaxation_is_a_rough_one_from_an_extended_curve_in": "HSE06, DD-r²SCAN and HISS", "relaxation_energy_eV": {"HSE06": 1.18, "DD-r²SCAN": 1.26, "HISS": 1.48}, "phonon_energy_meV": {"HSE06": 31, "DD-r²SCAN": 32, "HISS": 33}, "Huang_Rhys_factor": {"HSE06": 32.0, "DD-r²SCAN": 34.0, "HISS": 39.0}}, {"charge": -2, "net_spin_μB": 1, "structure_in_HSE06": "One Mg lies on a 7-fold site of Hf, with 6 O at 2.00 to 2.25 Å. One Lu lies on a 7-fold site of Hf, with 7 O at 2.13 to 2.30 Å. Those two atoms are 4.08 Å apart.", "relaxation_energy_eV": {"HSE06": 1.3, "DD-r²SCAN": 1.43, "HISS": 1.56}, "phonon_energy_meV": {"HSE06": 35, "DD-r²SCAN": 36, "HISS": 37}, "Huang_Rhys_factor": {"HSE06": 32.0, "DD-r²SCAN": 35.0, "HISS": 38.0}}], "electron_capture": {"reaction": "Lu_Hf–Mg_Hf(-1) + e⁻ → Lu_Hf–Mg_Hf(-2)", "centre": "repulsive", "energy_released_eV": {"HSE06": 4.89, "DD-r²SCAN": 5.25, "HISS": 5.17}, "barrier_rests_on_an_extended_curve_in": "HSE06, DD-r²SCAN and HISS", "barrier_on_the_curves_eV": {"HSE06": "over 2.5", "DD-r²SCAN": "over 2.5"}, "Marcus's_barrier_eV": {"HSE06": "over 2.5", "DD-r²SCAN": "over 2.5", "HISS": 2.19}, "emitted_light_eV": {"HSE06": 3.59, "DD-r²SCAN": 3.81, "HISS": 3.61}, "its_width_at_0_K_eV": {"HSE06": 0.51, "DD-r²SCAN": 0.54, "HISS": 0.59}, "doubts_on_the_cross_section": "In HSE06 the capture releases over three times its relaxation energy, where one vibration gives far too little, and other routes usually take over.", "direct_multiphonon_cross_section_at_300_K_cm²": {"HSE06": "under 1e-24", "DD-r²SCAN": "under 1e-24", "HISS": "under 1e-24"}, "in_HSE06": {"coupling_eV_per_u½Å": 0.0097, "coupling_taken_at": "Lu_Hf–Mg_Hf(-1)", "Sommerfeld_factor_at_300_K": 0.009}}, "hole_capture": {"reaction": "Lu_Hf–Mg_Hf(-2) + h⁺ → Lu_Hf–Mg_Hf(-1)", "centre": "attractive", "energy_released_eV": {"HSE06": 0.83, "DD-r²SCAN": 1.33, "HISS": 1.41}, "barrier_rests_on_an_extended_curve_in": "HSE06, DD-r²SCAN and HISS", "barrier_on_the_curves_eV": {"HSE06": 0.03, "DD-r²SCAN": 0.0, "HISS": 0.0}, "Marcus's_barrier_eV": {"HSE06": 0.03, "DD-r²SCAN": 0.0, "HISS": 0.0}, "absorbed_light_that_frees_the_carrier_eV": {"HSE06": 2.13, "DD-r²SCAN": 2.77, "HISS": 2.96}, "doubts_on_the_cross_section": "A value over 1.4e-14 cm² passes what s-wave scattering allows at 300 K, so it only shows that the capture is very fast.", "direct_multiphonon_cross_section_at_300_K_cm²": {"HSE06": 9e-13, "DD-r²SCAN": 2.7e-12, "HISS": 2.4e-12}, "its_range_among_the_hybrids_in_decades": 0.5, "in_HSE06": {"coupling_eV_per_u½Å": 0.054, "coupling_taken_at": "Lu_Hf–Mg_Hf(-1)", "Sommerfeld_factor_at_300_K": 30.0, "coefficient_at_300_K_cm³_per_s": 5.9e-06, "cross_section_cm²": {"150 K": 1.6e-12, "450 K": 6.3e-13}, "its_activation_energy_near_300_K_eV": -0.02}}, "agreement_between_methods": {"the_level_lies": {"in the gap's lower half": "HSE06, DD-r²SCAN and HISS"}, "the_lower_barrier_on_the_curves_is": {"the hole's": "HSE06, DD-r²SCAN and HISS"}, "the_electron's_capture_is": {"inverted": "HSE06, DD-r²SCAN and HISS"}, "the_hole's_capture_is": {"not inverted": "HSE06 and HISS", "inverted": "DD-r²SCAN"}, "range_of_λ_among_the_hybrids_as_percent_of_its_mean": 21}, "atoms_in_HSE06": {"orbital_that_takes_the_carrier": "By Löwdin's projections at x = 0.5 and one k-point, which can make like atoms differ, it has 64% on O1 (mostly p), 8% on O14 (mostly p) and 6% on O16 (mostly p), and 6% on the half of the atoms that is furthest from the defect.", "bonds_and_near_distances_that_change_most_Å_from_-1_to_-2": ["O13–Mg1 2.445 → 2.650", "Hf2–O1 2.157 → 1.974", "Hf1–O1 2.227 → 2.070", "O18–Hf2 2.144 → 2.290", "O6–Mg1 2.134 → 2.247", "Hf1–O17 2.104 → 2.188"], "columns": "atom | place at x = 0, in Å from the defect's middle | move to x = 1, in Å | moments at x = 0 and 1, in μB | Bader charges likewise", "nearest_atoms": ["Mg1 | -1.54 -1.35 0.26 | 0.15 -0.08 0.05 | 0.00 0.01 | 1.77 1.77", "O1 | 0.22 -2.41 0.48 | 0.16 0.06 -0.01 | -0.79 0.02 | -0.86 -1.39", "O2 | -0.23 0.02 -0.63 | -0.08 0.10 0.04 | 0.79 0.82 | -0.86 -0.86", "O3 | -2.54 -2.83 1.39 | 0.01 -0.01 0.01 | -0.01 0.00 | -1.43 -1.44", "O4 | -2.10 -2.71 -1.26 | 0.02 0.01 0.00 | 0.00 0.00 | -1.44 -1.44", "O5 | 0.27 2.87 0.51 | 0.00 0.01 0.00 | 0.01 0.01 | -1.37 -1.37", "O6 | -3.02 -0.11 1.18 | 0.01 -0.01 -0.01 | 0.00 0.00 | -1.45 -1.44", "O7 | -0.60 -0.51 2.03 | -0.02 -0.04 0.06 | 0.03 0.02 | -1.37 -1.38", "O8 | 2.19 -0.20 1.20 | 0.03 0.02 0.01 | -0.01 0.00 | -1.41 -1.42", "O9 | 3.13 2.52 -1.29 | 0.00 0.00 0.00 | 0.00 0.00 | -1.42 -1.42", "O10 | 0.69 2.03 -2.20 | 0.01 -0.01 -0.01 | 0.00 0.00 | -1.37 -1.37", "O11 | 2.67 2.43 1.42 | 0.00 0.01 0.00 | 0.00 0.00 | -1.42 -1.42", "O12 | 2.64 -0.26 -1.49 | -0.01 0.00 0.00 | 0.01 0.01 | -1.41 -1.41", "O13 | -2.62 -0.10 -1.54 | -0.02 0.02 -0.05 | 0.01 0.01 | -1.41 -1.39", "Hf1 | 1.06 -1.60 2.38 | -0.02 -0.06 -0.07 | 0.00 0.00 | 2.76 2.76", "O14 | -0.12 -3.17 3.00 | -0.01 -0.01 0.08 | -0.06 0.00 | -1.34 -1.37", "O15 | 0.75 -3.14 -2.10 | 0.01 -0.04 -0.06 | -0.03 0.00 | -1.35 -1.36", "O16 | -0.22 -4.90 -0.52 | -0.01 -0.03 -0.03 | -0.03 0.00 | -1.35 -1.37", "Hf2 | 1.56 -3.91 -0.29 | -0.08 0.10 0.04 | -0.01 0.00 | 2.77 2.75", "O17 | 1.72 -0.18 3.79 | 0.00 -0.01 0.00 | 0.00 0.00 | -1.41 -1.42", "O18 | 2.58 -5.38 -1.47 | 0.01 -0.01 0.00 | 0.00 0.00 | -1.41 -1.41"]}, "curves_in_HSE06": {"columns": "x | Q in u½Å | the cell's energy in eV above its own minimum, of Lu_Hf–Mg_Hf(-1) | of Lu_Hf–Mg_Hf(-2). Brackets mark a point that the curve leaves out, as one charge's electrons are changing their state there or before it, and a dash one that wasn't obtained.", "points": ["-1.65 | -4.68 | 2.603 | (4.951)", "-1.21 | -3.44 | 1.401 | (3.480)", "-0.79 | -2.26 | 0.601 | (2.419)", "-0.39 | -1.12 | 0.147 | (1.662)", "0.00 | 0.00 | 0.000 | 1.015", "0.25 | 0.71 | 0.058 | 0.612", "0.50 | 1.42 | 0.220 | 0.285", "0.75 | 2.13 | (0.435) | 0.074", "1.00 | 2.85 | (0.523) | 0.000", "1.35 | 3.84 | (0.675) | 0.153", "1.68 | 4.79 | (1.116) | 0.614", "2.02 | 5.75 | (1.892) | 1.414", "2.36 | 6.72 | (3.065) | 2.614"]}, "host_crystal": {"primitive_cell_Å": ["5.1136 0.0000 -0.0068", "0.0000 5.1816 0.0000", "-0.8647 0.0000 5.2237"], "supercell_matrix": [[-1, 2, -1], [1, 2, 1], [2, -1, -1]], "nearest_image_Å": 12.4, "means_over_directions_in_r²SCAN": {"optical_permittivity": 4.55, "static_permittivity": 17.6, "mean_longitudinal_optical_phonon_meV": 83}, "masses_of_one_band_and_valley_in_HSE06": {"electron": {"density_of_states": 1.6, "harmonic_mean": 1.3}, "hole": {"density_of_states": 3.1, "harmonic_mean": 2.7}}}, "notes_on_the_results": {"notes_with_values_in_HSE06_unless_they_name_another_method": ["This Lu_Hf–Mg_Hf(-1) lies 1.04 eV above the lowest that was found at that charge, and so is metastable. The level between the two charges' lowest states is at 1.87 eV from the valence band's edge.", "Lu_Hf–Mg_Hf(-1) has opposed moments, and may be a broken-symmetry stand-in for its true spin state.", "Lu_Hf–Mg_Hf(-2) is never the lowest charge (a negative U), by at least 0.22 eV: -1 and -3 are equal at 1.65 eV from the valence band's edge.", "In HSE06, DD-r²SCAN and HISS Lu_Hf–Mg_Hf(-2) changes its electronic state on the way to the conduction band, probably as its remaining hole hops to the carrier's atom. Its curve is extended from before that change.", "In r²SCAN a carrier spread over the cell on relaxing, so there are no values."]}, "run_times": ["HSE06 relaxation and search for lower electronic states in our DFT code, 4 runs (144 atoms): 40 to 134 s each on one H100.", "HSE06 in our DFT code: both charges' relaxations, the points of both curves, and the searches for lower electronic states (144 atoms): 353 s on one H100.", "HSE06 relaxation of the perfect supercell, and band edges in the primitive cell, in our DFT code (144 atoms): 19 s on one H200.", "HSE06 electron–phonon couplings with the band edges in our DFT code (144 atoms): 131 s on one H100.", "DD-r²SCAN in our DFT code: both charges' relaxations, the points of both curves, and the searches for lower electronic states (144 atoms): 471 s on one H100.", "DD-r²SCAN relaxation of the perfect supercell, and band edges in the primitive cell, in our DFT code (144 atoms): 17 s on one H200.", "HISS in our DFT code: both charges' relaxations, the points of both curves, and the searches for lower electronic states (144 atoms): 487 s on one H100.", "HISS relaxation of the perfect supercell, and band edges in the primitive cell, in our DFT code (144 atoms): 49 s on one H200.", "r²SCAN in our DFT code: both charges' relaxations, the points of both curves, and the searches for lower electronic states (144 atoms): 1,455 s on 32 vCPUs (Intel Xeon 6975P-C).", "r²SCAN relaxation of the perfect supercell, and band edges in the primitive cell, in our DFT code (144 atoms): 20 s on 32 vCPUs (AMD EPYC)."]}